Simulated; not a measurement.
{"formula": "Gd2Mo2O7", "space_group": "I4_1/a", "property": "core-level binding energy in X-ray photoemission", "of": {"line": "Mo 3d5/2"}, "method": {"name": "r²SCAN+U (U = 2.7 eV on Mo) without the valence electrons' spin–orbit coupling, with a core electron taken out of one atom in a supercell of 88 atoms, and the valence electrons relaxed (ΔSCF)", "program": "dft", "known_error": "We have set no line with a U against a measurement. Without one, r²SCAN's own energies in crystals with a gap were usually too high, by up to 1.3 eV for a 1s line and 3.8 for others."}, "notes": ["Counted from the valence band's top, an energy tells as much of that top as of the atom's charge, and a spectrum that is counted from the Fermi level would lie higher.", "Whether the hole leaves its atom in the same spin state wasn't checked.", "The energies are the calculation's own, with no measured line to set their scale. In the supercell, the DFT code's search for a lower state of the electrons was off. Satellites, vibrations and surfaces are left out.", "The remaining notes are on the crystal's structure and ground state.", "The gap in r²SCAN+U may be too narrow, but a U on Mo or W can also open a gap in a crystal that is really a metal.", "r²SCAN+U can choose the wrong magnetic order, or give one to a crystal that really has none.", "With a U, an order of the d orbitals can distort a crystal far more than it really does."], "caution": "Some of these results are doubtful; see the notes after them.", "values": {"binding_energy_from_the_valence_band_top_eV": 229.06, "counted_from": "the valence band's top"}, "structure": {"origin_choice": 2, "cell": {"a": 7.346, "c": 10.361}, "sites": [["Gd", "8c", 0, 0, 0], ["Mo", "8d", 0, 0, 0.5], ["O", "4a", 0, 0.25, 0.125], ["O", "8e", 0, 0.25, 0.4153], ["O", "16f", 0.2086, 0.0366, 0.6328]], "relaxed_in": "r²SCAN+U (U = 2.7 eV on Mo)", "starting_structure": "a calculated one from the Materials Project"}, "ground_state": {"method": "r²SCAN+U", "program": "dft", "energy_above_hull_meV_per_atom": 0, "magnetic_order": "ferromagnetic"}, "notes_on_the_results": {"notes": ["The spins were started in the crystal's ferromagnetic order. The calculated moment on Mo, if it is real, would split the line into a multiplet. The hole's spin is lined up with it in the cheaper way, and only that one energy is given.", "The hole leaves the supercell charged. The DFT code adds 0.32 eV for its periodic images, with the electrons' permittivity of 6.2 to 6.3 that it gives in PBEsol+U.", "The remaining notes are on the crystal's structure and ground state.", "The crystal's relaxation began in space group Fd-3m with 22 atoms in the primitive cell, and didn't keep that symmetry."]}, "run_times": {"this_property": ["r²SCAN+U single point (22 atoms, 36 k-points, spin-polarised): 17 s on 4 vCPUs (AMD EPYC).", "r²SCAN+U single point (22 atoms, 108 k-points, spin-polarised): 11 s on 16 vCPUs (AMD EPYC).", "PBEsol+U DFPT permittivity and Born charges with their ground state (22 atoms, 5×5×5 k-mesh, 6×6×6 k-mesh for the field's response in a reduced basis, spin-polarised): 6.1 min on 32 vCPUs (Intel Xeon).", "pydefect, image-charge correction: 2 s on 4 vCPUs (AMD EPYC).", "r²SCAN+U ΔSCF core-level binding energy from a ground state and a core-hole run (88 atoms, 9 k-points, spin-polarised): 4.7 min on 16 vCPUs (AMD EPYC).", "r²SCAN single point (22 atoms, 36 k-points, spin-polarised): 50 s on 4 vCPUs (AMD EPYC).", "r²SCAN ΔSCF core-level binding energy from a ground state and a core-hole run (88 atoms, 3×3×3 k-mesh, spin-polarised): 28 min on 16 vCPUs (AMD EPYC).", "Together these used 12 vCPU-hours."]}}